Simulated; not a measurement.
{"material": "amorphous SiO₂/largely crystalline HfO₂ with an oxide layer of 75% Ag and 25% Sr", "family": "dipole layers between amorphous silica and largely crystalline hafnia", "design": {"dopant": "Ag", "codopant": "Sr", "share": 25}, "added_cations_1e14_per_cm2": {"Ag": 5.44, "Sr": 1.81}, "method": "Learned potentials made this structure. NEP89 quenched the two films, and PET-MAD relaxed them, and then, with every mass set to 25 u, melted the middle of the stack at 5000 K, held it at 3200 K for 4.5 ps, cooled it to 1400 K in 9 ps and then to 100 K, and relaxed it. r²SCAN at 500 eV (PAW, Γ point, dipole correction) then relaxed it for up to 12 steps, towards 0.12 eV/Å. Atoms tagged 0 stayed where the potentials put them, and those tagged 2 moved as one body. The undoped stacks' and crystalline oxides' values were calculated beforehand in the DFT code, with the same PAW files. A threshold shift is the vacuum step of a blank, which is the same stack with a layer of HfO₂, less this stack's.", "check_against_measurements": "This method missed its check: for six elements, differences between mean shifts were 0.32 V off, where 0.25 was allowed and predicting no change gives 0.44. That supports a large change's direction, and not its size. The other quantities are unchecked. No measured shift was compared for Ag. Measured with Sr alone, in other stacks: the most negative of five caps of unknown dose (Kirsch et al., Applied Physics Letters, 2008), whose shifts were 0.25 to 0.6 V in size (Sivasubramani et al., VLSI Symposium 2007).", "limits": "There is no silicon channel, gate metal or fixed charge, and the layer was put at the interface by hand. The potentials have no explicit long-range electrostatics. PET-MAD's energies favour large dipoles more than r²SCAN's do, so it probably exaggerates differences between layers. The slab's free faces can set its gap. The melt's height is fixed by an assumed volume for each oxide, which the added thickness mostly repeats.", "note": "This is one small glass. Its step scatters from glass to glass by 0.6 to 1.2 V, depending on the layer, so only the mean of many is a prediction. A state's shares are as the DFT code divides it among the atoms, and another division would give other shares.", "zero_of_the_shifts": "The blank only adds HfO₂ to HfO₂, which should shift nothing, yet its vacuum step lies 0.26 ± 0.05 V from that of the stack with no layer, for an unknown cause. So the zero of these shifts is unsure by about that much, and those from the blank were mostly more negative than the measured ones.", "threshold_shift_of_all_cells_V": {"mean": -1.051, "standard_error": 0.075, "cells": 123, "mean_from_the_stack_with_no_layer": -0.787}, "r2SCAN": {"vacuum_step_hafnia_less_silica_eV": -1.015, "slab_gap_eV": 2.375, "highest_filled_state_shares": {"Si": 0.02, "O": 0.38, "Hf": 0.01, "Ag": 0.59, "Sr": 0.0}, "lowest_empty_state_shares": {"Si": 0.01, "O": 0.38, "Hf": 0.06, "Ag": 0.54, "Sr": 0.01}, "threshold_shift_V": -0.611, "largest_force_left_eV_per_angstrom": 0.092, "dopants": {"Ag": {"effective_coordination_number": 2.66, "oxygen_bond_angstrom": 2.242, "share_of_its_oxygens_on_Si": 0.27, "share_of_its_oxygens_on_Hf": 0.87}, "Sr": {"effective_coordination_number": 5.05, "oxygen_bond_angstrom": 2.555, "share_of_its_oxygens_on_Si": 0.91, "share_of_its_oxygens_on_Hf": 0.27}}, "Si_O_Si_bridges": 42, "oxygens_on_one_Si": 12, "O_O_bonds": 0}, "structure_from_the_learned_potentials": {"cell_angstrom": [10.5, 10.5, 29.0], "elements": "Si Si O O Si O O Si O Si Si Si O O O O Si Si O O O O Si O O O O O Si O Si O O O O O Si O Si O Si O O O O O O O O O Si O Si Si Si Si O Si O O O O O Si Si O O O O O O Si O O O O O O Hf O O O O O Hf O O Hf O Hf O O Hf O O O Hf Hf O Hf Hf O O Hf O O O O Hf Hf O Hf Hf Hf O O O O Hf O O O O O O O Hf O Hf Hf O O Hf O O O O Hf Hf Hf O Hf O O Ag O Ag O O Ag O Ag Sr Sr O Ag Ag", "tags": "1001111011100101110100101010010110101001110001111110100011100001001110101122122121122222211111211212222112122221212111122211111121222121212111221111111111111", "positions_angstrom": [[3.103, 9.794, 14.829], [10.06, 7.42, 6.474], [2.42, 7.739, 7.612], [0.91, 8.945, 12.148], [8.214, 10.375, 15.265], [0.468, 3.177, 9.707], [7.652, 6.353, 10.076], [6.4, 3.985, 7.02], [1.598, 9.401, 15.269], [1.784, 10.304, 12.341], [4.977, 3.831, 13.931], [7.18, 6.887, 6.168], [9.618, 8.591, 7.526], [9.276, 9.849, 16.404], [2.889, 2.609, 8.536], [0.462, 9.297, 9.641], [9.557, 2.704, 10.44], [7.534, 4.752, 9.774], [6.654, 5.325, 6.078], [6.14, 3.201, 17.1], [2.307, 5.9, 5.817], [6.117, 7.909, 5.437], [5.238, 4.67, 11.676], [0.992, 3.598, 7.01], [4.013, 4.79, 10.103], [8.722, 7.001, 5.608], [8.506, 6.255, 12.629], [6.251, 1.048, 8.584], [8.091, 9.01, 7.89], [2.203, 6.159, 11.555], [3.432, 8.661, 8.462], [9.843, 2.424, 12.027], [0.976, 0.865, 13.252], [0.709, 1.144, 8.458], [6.311, 4.096, 10.6], [4.889, 4.062, 7.59], [8.655, 6.956, 11.228], [2.571, 5.163, 8.291], [4.986, 8.916, 6.062], [8.957, 0.835, 14.132], [1.476, 0.024, 9.357], [6.545, 0.399, 11.197], [0.806, 8.001, 5.57], [0.138, 6.085, 7.235], [6.625, 2.439, 6.439], [0.057, 3.007, 14.448], [8.599, 1.588, 9.814], [10.259, 6.86, 10.672], [4.14, 3.701, 12.49], [8.878, 4.173, 10.462], [3.497, 6.399, 10.732], [2.778, 10.134, 8.455], [10.444, 8.486, 10.938], [1.266, 2.675, 8.345], [3.678, 4.028, 8.656], [6.469, 0.862, 6.959], [3.602, 7.787, 9.85], [10.149, 1.744, 13.496], [6.151, 4.697, 13.156], [7.447, 4.266, 8.22], [7.717, 10.283, 6.903], [4.834, 8.659, 7.668], [3.55, 8.438, 5.375], [7.254, 0.56, 9.824], [1.484, 5.181, 7.065], [7.299, 7.582, 7.653], [1.992, 0.468, 10.853], [7.841, 9.605, 9.338], [4.894, 6.314, 11.647], [5.354, 0.035, 6.034], [4.178, 8.64, 15.239], [2.321, 7.546, 5.998], [5.421, 1.4, 18.868], [5.317, 2.416, 14.614], [3.774, 4.403, 23.574], [6.22, 7.897, 23.621], [4.299, 9.92, 17.978], [6.539, 6.145, 21.809], [7.656, 0.898, 22.089], [9.811, 7.193, 15.828], [3.818, 6.142, 21.613], [2.408, 7.907, 17.543], [2.218, 7.781, 20.029], [9.073, 9.645, 21.612], [7.657, 4.396, 22.095], [9.027, 7.898, 23.57], [3.773, 0.898, 23.564], [2.408, 7.894, 22.091], [6.215, 0.893, 23.614], [2.602, 9.508, 19.099], [2.451, 5.014, 17.154], [0.94, 10.02, 18.244], [9.014, 6.385, 19.407], [2.555, 4.271, 19.903], [9.021, 0.9, 23.566], [6.188, 7.057, 16.049], [8.016, 7.812, 16.653], [10.321, 6.145, 23.198], [0.265, 5.528, 18.981], [2.408, 4.397, 22.095], [5.073, 9.643, 23.193], [6.538, 2.648, 21.807], [1.293, 9.646, 21.811], [5.226, 1.417, 16.51], [6.681, 9.08, 17.667], [6.218, 4.392, 23.625], [9.528, 7.922, 18.255], [9.067, 2.651, 21.613], [5.07, 6.144, 23.201], [2.405, 0.897, 22.093], [3.818, 2.653, 21.614], [2.151, 6.034, 18.866], [7.659, 7.895, 22.094], [3.736, 2.625, 19.493], [1.289, 6.145, 21.804], [7.539, 0.83, 19.926], [8.804, 2.777, 18.181], [7.449, 6.228, 18.089], [7.049, 2.838, 18.999], [9.025, 4.403, 23.571], [3.821, 9.643, 21.608], [1.288, 2.646, 21.804], [2.659, 0.949, 19.933], [3.573, 0.675, 15.541], [4.497, 6.223, 18.083], [5.075, 8.072, 19.559], [0.497, 8.678, 16.74], [7.524, 7.72, 20.088], [10.32, 9.645, 23.2], [5.983, 6.223, 19.596], [0.97, 7.893, 23.621], [0.964, 0.897, 23.622], [5.07, 2.646, 23.2], [7.656, 4.628, 20.005], [0.968, 4.393, 23.621], [5.232, 4.122, 19.328], [3.777, 7.896, 23.563], [6.077, 9.85, 19.363], [10.319, 2.646, 23.198], [4.448, 4.497, 17.018], [4.319, 4.758, 15.072], [4.76, 8.056, 17.073], [6.544, 9.644, 21.801], [9.067, 6.148, 21.612], [0.012, 2.903, 19.614], [6.984, 0.713, 15.939], [5.97, 1.261, 12.929], [8.86, 8.598, 11.389], [3.126, 9.964, 13.176], [9.626, 2.935, 16.339], [7.638, 8.931, 14.81], [0.492, 5.464, 16.276], [6.312, 7.254, 13.625], [0.295, 5.109, 12.411], [3.586, 2.663, 17.424], [9.6, 0.052, 19.332], [1.898, 2.444, 15.804]]}, "structure_after_r2SCAN": {"cell_angstrom": [10.5, 10.5, 29.0], "elements": "Si Si O O Si O O Si O Si Si Si O O O O Si Si O O O O Si O O O O O Si O Si O O O O O Si O Si O Si O O O O O O O O O Si O Si Si Si Si O Si O O O O O Si Si O O O O O O Si O O O O O O Hf O O O O O Hf O O Hf O Hf O O Hf O O O Hf Hf O Hf Hf O O Hf O O O O Hf Hf O Hf Hf Hf O O O O Hf O O O O O O O Hf O Hf Hf O O Hf O O O O Hf Hf Hf O Hf O O Ag O Ag O O Ag O Ag Sr Sr O Ag Ag", "tags": "1001111011100101110100101010010110101001110001111110100011100001001110101122122121122222211111211212222112122221212111122211111121222121212111221111111111111", "positions_angstrom": [[3.41, 9.897, 14.69], [10.06, 7.42, 6.474], [2.42, 7.739, 7.612], [0.998, 9.017, 12.16], [8.46, 10.437, 15.183], [0.454, 3.224, 9.651], [7.72, 6.378, 10.07], [6.4, 3.985, 7.02], [1.932, 9.423, 15.12], [1.908, 10.366, 12.315], [5.189, 3.892, 13.853], [7.18, 6.887, 6.168], [9.618, 8.591, 7.526], [9.62, 9.922, 16.226], [2.889, 2.609, 8.536], [0.497, 9.308, 9.65], [9.573, 2.728, 10.403], [7.563, 4.779, 9.76], [6.654, 5.325, 6.078], [6.53, 3.313, 16.984], [2.307, 5.9, 5.817], [6.117, 7.909, 5.437], [5.271, 4.698, 11.604], [0.992, 3.598, 7.01], [3.992, 4.796, 10.11], [8.722, 7.001, 5.608], [8.56, 6.32, 12.631], [6.251, 1.048, 8.584], [8.091, 9.01, 7.89], [2.242, 6.183, 11.621], [3.432, 8.661, 8.462], [9.956, 2.397, 11.94], [1.157, 0.941, 13.258], [0.709, 1.144, 8.458], [6.291, 4.122, 10.488], [4.889, 4.062, 7.59], [8.729, 6.988, 11.218], [2.571, 5.163, 8.291], [4.986, 8.916, 6.062], [9.12, 0.932, 14.048], [1.493, 0.042, 9.356], [6.578, 0.423, 11.18], [0.806, 8.001, 5.57], [0.138, 6.085, 7.235], [6.625, 2.439, 6.439], [0.217, 3.149, 14.271], [8.609, 1.615, 9.769], [10.338, 6.893, 10.704], [4.246, 3.717, 12.49], [8.87, 4.178, 10.488], [3.5, 6.417, 10.749], [2.778, 10.134, 8.455], [10.516, 8.522, 10.972], [1.266, 2.675, 8.345], [3.678, 4.028, 8.656], [6.469, 0.862, 6.959], [3.586, 7.792, 9.85], [10.317, 1.82, 13.419], [6.304, 4.733, 12.993], [7.447, 4.266, 8.22], [7.717, 10.283, 6.903], [4.834, 8.659, 7.668], [3.55, 8.438, 5.375], [7.283, 0.578, 9.804], [1.484, 5.181, 7.065], [7.299, 7.582, 7.653], [2.03, 0.527, 10.82], [7.846, 9.61, 9.335], [4.924, 6.338, 11.607], [5.354, 0.035, 6.034], [4.557, 8.8, 15.078], [2.321, 7.546, 5.998], [5.843, 1.548, 18.784], [5.576, 2.519, 14.585], [4.252, 4.577, 23.418], [6.698, 8.072, 23.466], [4.743, 10.128, 17.766], [7.017, 6.32, 21.654], [8.134, 1.072, 21.934], [10.182, 7.256, 15.648], [4.296, 6.316, 21.458], [2.871, 8.073, 17.391], [2.658, 7.984, 19.872], [9.551, 9.819, 21.457], [8.135, 4.571, 21.94], [9.505, 8.072, 23.415], [4.251, 1.072, 23.409], [2.886, 8.069, 21.936], [6.692, 1.067, 23.459], [3.026, 9.691, 18.912], [2.874, 5.183, 17.043], [1.342, 10.151, 18.064], [9.419, 6.503, 19.264], [3.014, 4.444, 19.765], [9.499, 1.074, 23.41], [6.467, 7.064, 15.936], [8.355, 7.832, 16.479], [10.799, 6.319, 23.043], [0.704, 5.722, 18.86], [2.886, 4.571, 21.94], [5.551, 9.817, 23.037], [7.016, 2.822, 21.652], [1.771, 9.82, 21.656], [5.499, 1.493, 16.453], [7.091, 9.12, 17.515], [6.696, 4.567, 23.469], [9.895, 8.012, 18.057], [9.545, 2.825, 21.458], [5.548, 6.318, 23.045], [2.882, 1.072, 21.938], [4.296, 2.828, 21.459], [2.606, 6.21, 18.752], [8.137, 8.069, 21.939], [4.183, 2.782, 19.364], [1.767, 6.319, 21.648], [8.002, 0.981, 19.757], [9.244, 2.959, 18.067], [7.819, 6.333, 17.952], [7.467, 3.001, 18.84], [9.503, 4.577, 23.415], [4.299, 9.817, 21.453], [1.766, 2.82, 21.648], [3.091, 1.113, 19.77], [3.815, 0.789, 15.424], [4.871, 6.365, 18.019], [5.479, 8.262, 19.396], [0.823, 8.778, 16.604], [7.952, 7.894, 19.926], [10.798, 9.819, 23.045], [6.384, 6.382, 19.48], [1.448, 8.067, 23.465], [1.442, 1.072, 23.467], [5.548, 2.82, 23.044], [8.117, 4.792, 19.859], [1.446, 4.568, 23.466], [5.694, 4.287, 19.211], [4.255, 8.07, 23.408], [6.559, 9.972, 19.202], [10.797, 2.82, 23.042], [4.887, 4.666, 16.894], [4.61, 4.896, 14.966], [5.122, 8.19, 16.94], [7.022, 9.818, 21.646], [9.545, 6.322, 21.457], [0.51, 3.136, 19.449], [7.256, 0.764, 15.91], [6.12, 1.308, 12.917], [8.926, 8.634, 11.385], [3.325, 10.057, 13.037], [9.967, 3.128, 16.206], [7.884, 8.996, 14.714], [0.962, 5.617, 16.142], [6.384, 7.368, 13.542], [0.331, 5.188, 12.558], [3.988, 2.836, 17.308], [10.039, 0.274, 19.125], [2.166, 2.506, 15.754]]}, "run_times": ["melt and quench of 2 cells with the learned potential PET-MAD, 64 runs (157 atoms): 2,708 to 5,599 s each on 4 vCPUs (AMD EPYC, Intel Xeon).", "r²SCAN relaxation, 125 runs (157 atoms): 108 to 845 s each on 16 vCPUs (AMD EPYC, Intel Xeon).", "HSE06 single point, 4 runs (157 atoms): 424 to 968 s each on 16 vCPUs (AMD EPYC, Intel Xeon)."]}